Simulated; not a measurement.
{"formula": "Cs3Rb5H8", "space_group": "R-3m", "property": "effective masses", "method": {"name": "r²SCAN+rVV10 without spin–orbit coupling or phonons, as the bare bands' conductivity masses, averaged over each edge's carriers at 300 K", "program": "The DFT code and BoltzTraP2 26.3.1", "known_error": "In our tests against HSE06 with spin–orbit coupling, r²SCAN's mean masses were 8% off for the electrons of 12 semiconductors and 13% off for the holes of nine, which were mostly too light."}, "notes": ["A carrier's mass is the harmonic mean over directions.", "The distance to the next band is the least at one k-point, among the states within 0.1 eV of the edge.", "The remaining notes are on the crystal's structure and ground state.", "The gap in r²SCAN+rVV10 is typically 20 to 30% too narrow, by our tests."], "structure": {"cell": {"a": 8.58, "c": 21.137}, "sites": [["Cs", "9d", 0.5, 0, 0.5], ["Rb", "3a", 0, 0, 0], ["Rb", "3b", 0, 0, 0.5], ["Rb", "9e", 0.5, 0, 0], ["H", "6c", 0, 0, 0.2555], ["H", "18h", 0.1631, 0.8369, 0.5869]], "relaxed_in": "r²SCAN+rVV10", "starting_structure": "a calculated one from the Alexandria database"}, "values": {"electron_mass_mₑ": 0.51, "electron_masses_by_direction_mₑ": {"in the ab plane": 0.49, "along c": 0.56}, "electron_density_of_states_mass_mₑ": 0.5, "effective_density_of_conduction_states_at_300_K_per_cm3": 8.9e+18, "conduction_bottom_at": "Γ", "distance_to_the_next_conduction_band_eV": 0.33, "hole_mass_mₑ": 0.94, "hole_masses_by_direction_mₑ": {"in the ab plane": 0.98, "along c": 0.87}, "hole_density_of_states_mass_mₑ": 0.88, "effective_density_of_valence_states_at_300_K_per_cm3": 2.1e+19, "valence_top_at": "Γ", "distance_to_the_next_valence_band_eV": 0.09}, "ground_state": {"method": "r²SCAN+rVV10", "program": "dft", "energy_above_hull_meV_per_atom": 8, "magnetic_order": "none"}, "run_times": {"this_property": ["r²SCAN+rVV10 single point with band energies, 5 runs (16 atoms, 3×3×3 k-mesh): from 8 s (bands at 19 k-points) to 32 s (bands at 320 k-points) on 16 vCPUs (Intel Xeon), summing to 91 s.", "BoltzTraP2, band interpolation and Boltzmann transport (16 atoms, 8 bands, 151 irreducible k-points): 5 s on 4 vCPUs (Intel Xeon).", "Together these used 25 vCPU-minutes."]}}